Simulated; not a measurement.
{"formula": "CsRb3Os2O8", "space_group": "P-3m1", "property": "electric field gradients and quadrupole couplings", "method": {"name": "r²SCAN", "program": "dft", "known_error": "These runs use the DFT code's usual PAW data, as the ground state did."}, "notes": ["The gradients are for atoms at rest. Vzz is the tensor's principal value of largest size. A coupling is the size of eQVzz/h, for the isotope's tabulated quadrupole moment Q (Stone, IAEA, INDC(NDS)-0833, 2021). A site's number counts its element's sites in the structure's order.", "Spin–orbit coupling is left out, which can move the gradients at and beside Os. In our tests it moved some heavy elements' by next to nothing, and Bi's in Bi₂Se₃ by over half.", "We haven't compared a gradient at Os with measurement, so the known error doesn't cover it.", "The gradients are those of the magnetic state, whose order, uneven filling of the orbitals or slight distortion can give a site a gradient or an asymmetry that the structure's symmetry forbids. Where it makes a site's atoms differ, the largest is given. An NQR line leaves out the hyperfine field of that order, which would split it.", "The gradient at Os depends on how its open d shell is filled, which spin–orbit coupling, left out here, can change. In our tests on four salts of Fe with nearly degenerate d orbitals, the splittings were mostly 1.6 to 3 times too large.", "The remaining notes are on the crystal's structure and ground state.", "With spin–orbit coupling a gap in r²SCAN is usually too narrow, so it needn't be nearer the real one than the gap without.", "The magnetic orders were compared without spin–orbit coupling, which is strong on Os, and can change which is lowest.", "r²SCAN can choose the wrong magnetic order, or give one to a crystal that really has none."], "caution": "The crystal's structure or ground state is in some doubt; see the notes after the results.", "structure": {"cell": {"a": 6.327, "c": 8.915}, "sites": [["Cs", "1a", 0, 0, 0], ["Rb", "1b", 0, 0, 0.5], ["Rb", "2d", "1/3", "2/3", 0.1919], ["Os", "2d", "1/3", "2/3", 0.6856], ["O", "2d", "1/3", "2/3", 0.487], ["O", "6i", 0.1819, 0.8181, 0.7637]], "relaxed_in": "r²SCAN", "starting_structure": "a calculated one from the Alexandria database"}, "values": {"sites": {"Cs": {"Vzz_1e21_V_per_m2": -18.2, "asymmetry": 0.01, "isotope": "133Cs", "quadrupole_coupling_size_MHz": 1.51, "highest_NQR_line_MHz": 0.323}, "Rb1": {"Vzz_1e21_V_per_m2": -5.07, "asymmetry": 0.0, "isotope": "87Rb", "quadrupole_coupling_size_MHz": 16.4, "highest_NQR_line_MHz": 8.19}, "Rb2": {"Vzz_1e21_V_per_m2": 0.21, "asymmetry": 0.17, "isotope": "87Rb", "quadrupole_coupling_size_MHz": 0.662, "highest_NQR_line_MHz": 0.333}, "Os": {"Vzz_1e21_V_per_m2": -1.85, "asymmetry": 0.03, "Vzz_axis": "along c (towards a neighbouring O)", "isotope": "189Os", "quadrupole_coupling_size_MHz": 38.5, "highest_NQR_line_MHz": 19.3}, "O1": {"Vzz_1e21_V_per_m2": 6.54, "asymmetry": 0.0, "isotope": "17O", "quadrupole_coupling_size_MHz": 4.05, "highest_NQR_line_MHz": 1.21}, "O2": {"Vzz_1e21_V_per_m2": 8.44, "asymmetry": 0.1, "isotope": "17O", "quadrupole_coupling_size_MHz": 5.23, "highest_NQR_line_MHz": 1.56}}}, "ground_state": {"method": "r²SCAN", "program": "dft", "energy_above_hull_meV_per_atom": 89, "magnetic_order": "antiferromagnetic"}, "notes_on_the_results": {"notes": ["By Löwdin's projections in the DFT code, Os's d orbitals hold 5.72 electrons, and dxy + dx²−y² − (dxz + dyz)/2 − dz² is +0.16, with z along the axis of Vzz. These counts move charge from anions to cations, so they compare only between sites with like neighbours, and to about 0.03 electron. A positive imbalance makes Vzz more positive, but uneven p orbitals, which aren't counted, often outweigh it.", "The remaining notes are on the crystal's structure and ground state.", "Without a U, the gap in r²SCAN of a compound with moments on an open d shell can be several times too narrow."]}, "run_times": {"this_property": ["r²SCAN single point with electric field gradients (28 atoms, 72 k-points, spin-polarised): 35 s on 16 vCPUs (Intel Xeon).", "r²SCAN single point (28 atoms, 72 k-points, spin-polarised): 28 s on 16 vCPUs (AMD EPYC).", "Together these used 17 vCPU-minutes."]}}